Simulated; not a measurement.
{"formula": "Co3Mn3S8", "space_group": "R-3m", "property": "Bader charges", "method": {"name": "r²SCAN, with Bader's analysis of the density", "program": "our DFT code", "known_error": "In our tests on over 100 crystals, our DFT code's and VASP's mean charges of an element differed by 0.01 e in the median, and by about 0.3 e at most, in perchlorates, where our DFT code's match a calculation with all the electrons."}, "notes": ["Sites are numbered by element in the order of the structure's list, and are given only where an element's atoms differ by 0.05 e or more.", "A Bader charge is not an oxidation state: in a salt it's usually smaller, and in an alloy it also counts how the atoms share the space.", "Our own script averages the atoms' charges, and gives any maximum of the density on a bond between two like atoms of a non-metal or metalloid to those atoms.", "Electrons between the atoms, as in an electride, count as an atom's unless the density has a maximum there.", "The remaining notes are on the crystal's structure and ground state.", "Without a U, r²SCAN can turn an insulating sulfide or selenide with moments into a metal, as r²SCAN did GaV₄S₈ in our tests, though most such metals had no gap in HSE06 either.", "r²SCAN can give a metal moments that are too large, or that the real one lacks, and can choose the wrong order."], "caution": "The crystal's structure or ground state is in some doubt; see the notes after the results.", "values": {"mean_charges_e": {"Co": 0.84, "Mn": 1.24, "S": -0.78}, "charges_of_unlike_sites_e": {"Mn1": 1.32, "Mn2": 1.2, "S1": -0.72, "S2": -0.8}, "mean_basin_volumes_Å3": {"Co": 9.4, "Mn": 12.3, "S": 21.0}}, "structure": {"cell": {"a": 6.891, "c": 17.009}, "sites": [["Co", "9d", 0.5, 0, 0.5], ["Mn", "3a", 0, 0, 0], ["Mn", "6c", 0, 0, 0.3745], ["S", "6c", 0, 0, 0.2345], ["S", "18h", 0.152, 0.848, 0.0931]], "relaxed_in": "r²SCAN", "starting_structure": "a calculated one from the Alexandria database"}, "ground_state": {"method": "r²SCAN", "program": "our DFT code", "energy_above_hull_meV_per_atom": 46, "magnetic_order": "ferrimagnetic", "kind_of_order_is_decided_in_this_method": false}, "notes_on_the_results": {"notes": ["The remaining notes are on the crystal's structure and ground state.", "The magnetic order is undecided, since most of the net moment is that of Mn spins, alone or in chains or layers, on which the other spins' couplings largely cancel, and no order was obtained that differs only in that these alternate.", "The Mn ions lie on a symmetry axis and, by a rough count from the net moment, may have their d level partly filled, and no run started from a Jahn–Teller distortion that alternates from ion to ion. So r²SCAN could have missed a gap that needs such a distortion, or an order of the orbitals or charges.", "In its magnetic order, a distortion shifts atoms by up to 0.02 Å, which is averaged out in the structure that is given."]}, "run_times": {"this_property": ["Our DFT code, r²SCAN single point with Bader charges (14 atoms, 7×7×7 k-mesh, spin-polarised): 52 s on 16 vCPUs (AMD EPYC)."]}}